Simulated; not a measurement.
{"formula": "K3InCr2Cl9", "space_group": "P-3m1", "property": "Bader charges", "method": {"name": "r²SCAN+U+rVV10 (U = 1 eV on Cr), with Bader's analysis of the density", "program": "our DFT code", "known_error": "In our tests on over 100 crystals, our DFT code's and VASP's mean charges of an element differed by 0.01 e in the median, and by about 0.3 e at most, in perchlorates, where our DFT code's match a calculation with all the electrons."}, "notes": ["A Bader charge is not an oxidation state: in a salt it's usually smaller, and in an alloy it also counts how the atoms share the space.", "Our own script averages the atoms' charges, and gives any maximum of the density on a bond between two like atoms of a non-metal or metalloid to those atoms.", "Electrons between the atoms, as in an electride, count as an atom's unless the density has a maximum there.", "The remaining notes are on the crystal's structure and ground state.", "r²SCAN+U+rVV10 can choose the wrong magnetic order, or give one to a crystal that really has none."], "caution": "The crystal's structure or ground state is in some doubt; see the notes after the results.", "values": {"mean_charges_e": {"K": 0.9, "In": 1.39, "Cr": 1.34, "Cl": -0.75}, "mean_basin_volumes_Å3": {"K": 23.2, "In": 16.4, "Cr": 11.0, "Cl": 30.7}}, "structure": {"cell": {"a": 7.117, "c": 8.765}, "sites": [["K", "1a", 0, 0, 0], ["K", "2d", "1/3", "2/3", 0.3197], ["In", "1b", 0, 0, 0.5], ["Cr", "2d", "1/3", "2/3", 0.8427], ["Cl", "3e", 0.5, 0, 0], ["Cl", "6i", 0.1719, 0.8281, 0.6759]], "relaxed_in": "r²SCAN+U+rVV10 (U = 1 eV on Cr)", "starting_structure": "a calculated one from the Alexandria database"}, "ground_state": {"method": "r²SCAN+U+rVV10", "program": "our DFT code", "energy_above_hull_meV_per_atom": 75, "magnetic_order": "antiferromagnetic"}, "notes_on_the_results": {"notes": ["The remaining notes are on the crystal's structure and ground state.", "The crystal's relaxation moved far from the starting structure.", "The crystal comes out as a metal with its U, which suits insulators: a U favours moments, and an order of charges or orbitals that would open a gap can be missed."]}, "run_times": {"this_property": ["Our DFT code, r²SCAN+U+rVV10 single point with Bader charges (30 atoms, 128 k-points, spin-polarised): 2.6 min on 16 vCPUs (Intel Xeon)."]}}